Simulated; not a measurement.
{"material": "Pm-3m Fe₄N(100) on Pm-3m Po(100)", "family": "joints between two conductors", "design": {"substrate": "Po", "film": "Fe4N", "fit": 1}, "method": "One abrupt interface between two stoichiometric slabs in vacuum, at 0 K, with the film strained to the substrate. Indices are on the axes of each space group's standard setting. Each crystal was relaxed beforehand in r²SCAN+rVV10 in VASP. The learned potential PET-MAD ranked its faces and endings, and with D3 chose the arrangement, and but for magnetic metals and some other magnets set the film's thinning and inner displacements and each slab's far face, which DFT holds as they are. r²SCAN+rVV10 in our DFT code (PAW, 480 eV, dipole correction) relaxed up to 6 Å on each side of the interface, and the same atoms of each slab alone, for up to three pairs of endings. The values are those of the pair with the highest work of separation less the cost of its two cuts, which is the potential's less what the bare slabs gain in DFT.", "check_against_measurements": {"summary": "The works were compared with published values for 30 pairs. The 6 pairs of solid elements, whose values rest on estimated surface energies, were 0.27 J/m² off (root mean square), but the 24 of a metal on a carbide, nitride or boride, mostly measured as liquid drops and then raised by 28% (the median by which the solid metals' calculated surface energies exceed their liquids' measured surface tensions), were 1.3 J/m² too high on average, and their differences hardly beat predicting none (1.15 against 1.26 J/m²). The work functions of 41 faces, nearly all of elements, were 0.31 eV off, and 0.11 eV too low on average. Works between other compounds, and the distance, are unchecked. About a fifth of the library was added after this comparison: most of its magnets, ordered alloys and semimetals, every crystal of over 24 atoms, and those with Pr, Nd or a noble gas.", "properties": {"work of separation": {"bar": "missed, with an error in a change of 1.18 J/m², against a bar of 0.45 and 1.44 for predicting no change", "least_change_taken_as_resolved": "1.45 J/m²"}, "contact potential": {"bar": "missed, with an error in a change of 0.41 eV, against a bar of 0.30 and 0.82 for predicting no change", "least_change_taken_as_resolved": "0.45 eV"}}}, "warnings": ["r²SCAN often makes a magnetic metal's moments too large, as it may Fe₄N's.", "Nothing tests how far the two crystals would react in time, or whether this interface could be grown. Other faces, endings or oxygen contents can give very different values."], "caution": "Some of these results are doubtful; see the notes after them.", "substrate": {"formula": "Po", "space_group": "Pm-3m", "lattice_lengths_A": [3.315, 3.315, 3.315], "face": "(100)", "cells_in_the_ending": 1, "outer_planes_before_relaxing": "Po, Po at 3.3 Å", "bare_work_function_eV": 4.65}, "film": {"formula": "Fe4N", "space_group": "Pm-3m", "lattice_lengths_A": [3.789, 3.789, 3.789], "face": "(100)", "cells_in_the_ending": 1, "outer_planes_before_relaxing": "Fe₂, Fe₂N at 1.9 Å", "on_the_relaxed_bare_face": "each element's outermost atom lies at a depth of 0.0 Å for Fe and 2.1 Å for N", "note": "The lattice lengths are the unstrained crystal's, and the bare levels the strained film's.", "bare_work_function_eV": 4.46}, "fit": "4 cells of Fe₄N(100) on 5 of Po(100), with [001] along [012], in 54.9 Å² and 100 atoms; the film is strained by −2.2% and −2.2% in the plane and +2.4% along its normal", "values": {"work_of_separation_J_per_m2": 2.35, "shortest_distance_across_A": 2.61, "contact_potential_eV": -0.19}, "standard_errors": {}, "definitions": {"work_of_separation_J_per_m2": "The energy to part the interface into two relaxed slabs, with the film still strained.", "shortest_distance_across_A": "The shortest distance between an atom of the substrate and one of the film.", "contact_potential_eV": "The film's work function less the substrate's, on the bare faces that join."}, "search": ["the learned potential PET-MAD, with D3's dispersion, relaxed 32 placings of 2 pairs of endings, and has a work of separation of 3.10 J/m² for this one", "Fe₄N ends, before relaxing and in one cell of its face, in Fe₂, Fe₂N at 1.9 Å", "the potential has no spin, and was given Cr in place of Fe", "in the search, magnetic Fe₄N kept its bulk's structure throughout"], "other_endings": ["in the same DFT with Fe₄N ending in Fe₂N, Fe₂ at 1.9 Å, which ranks 1.29 J/m² behind: contact potential −0.37 eV and work of separation 0.95 J/m², with a bare work function of 4.28 eV for Fe₄N and Fe–Po nearest across (its joined cell's furthest atom, of Po, moved 0.65 Å)"], "bonding": "shortest distance across 2.61 Å (Fe–Po, the film's atom first); contacts within 1.17 times their covalent radii and 0.7 Å of both atoms' shortest: Fe–Po 23.7 per nm² at 2.61–3.18 Å", "magnetism": ["bulk Fe₄N is ferromagnetic, with 2.7 to 3.1 µB on Fe and 10.9 µB for each formula unit, which came lowest from 6 collinear starts in VASP's r²SCAN before it was relaxed, by 132 meV for each magnetic atom; longer and non-collinear orders weren't tried, and the real crystal's may differ", "in our DFT code's spheres, which differ from VASP's, its magnetic atoms nearest the interface have 2.7 to 3.0 µB on Fe, against 3.1 µB on Fe at the bare face; inside the slab they have 2.4 to 3.1 µB on Fe", "with spins started as in the bulk, the joined cell has 175.6 µB, and its parts 178.7"], "moments_of_the_structures_atoms_bohr_magnetons": [0.01, -0.01, -0.01, 0.01, 0.01, -0.01, -0.02, -0.01, 0.0, -0.01, -0.01, -0.01, 0.01, 0.0, -0.01, -0.01, 0.01, -0.01, -0.01, 0.01, 2.61, 2.61, 0.05, 3.08, 2.58, 2.42, 2.42, 0.08, 3.1, 2.58, 2.41, 2.42, 0.07, 3.09, 2.62, 2.44, 2.49, 0.07, 2.98, 2.86, 2.61, 2.61, 0.05, 3.08, 2.58, 2.42, 2.42, 0.08, 3.1, 2.58, 2.42, 2.42, 0.07, 3.09, 2.56, 2.46, 2.5, 0.06, 3.01, 2.69, 2.61, 2.61, 0.05, 3.08, 2.58, 2.42, 2.42, 0.08, 3.1, 2.58, 2.42, 2.42, 0.07, 3.09, 2.56, 2.51, 2.44, 0.06, 3.03, 2.74, 2.61, 2.61, 0.05, 3.08, 2.58, 2.42, 2.42, 0.08, 3.1, 2.58, 2.42, 2.42, 0.08, 3.08, 2.53, 2.44, 2.46, 0.06, 3.05, 2.66], "structure": {"cell_A": [[3.315, 6.63, 0.0], [-6.63, 3.315, 0.0], [0.0, 0.0, 40.32]], "symbols": "Po Po Po Po Po Po Po Po Po Po Po Po Po Po Po Po Po Po Po Po Fe Fe N Fe Fe Fe Fe N Fe Fe Fe Fe N Fe Fe Fe Fe N Fe Fe Fe Fe N Fe Fe Fe Fe N Fe Fe Fe Fe N Fe Fe Fe Fe N Fe Fe Fe Fe N Fe Fe Fe Fe N Fe Fe Fe Fe N Fe Fe Fe Fe N Fe Fe Fe Fe N Fe Fe Fe Fe N Fe Fe Fe Fe N Fe Fe Fe Fe N Fe Fe", "substrate_atoms": 20, "positions_from_the_learned_potential_A": [[-3.33, 3.28, 7.29], [-3.31, 3.3, 10.72], [-3.33, 3.32, 13.83], [-1.4, 7.53, 17.34], [-3.33, 6.59, 7.29], [-3.31, 6.61, 10.72], [-3.32, 6.61, 13.82], [-4.43, 4.95, 16.92], [-3.33, 9.91, 7.29], [-3.31, 9.93, 10.72], [3.31, 6.62, 13.81], [2.52, 5.54, 17.35], [-0.01, 3.28, 7.29], [0.0, 3.3, 10.72], [0.0, 3.31, 13.8], [-1.76, 1.87, 17.34], [-0.01, 6.59, 7.29], [0.0, 6.61, 10.72], [0.0, 6.64, 13.82], [-0.44, 4.57, 17.36], [-1.1, 7.34, 33.03], [-0.27, 4.86, 33.03], [0.56, 6.51, 33.03], [-1.93, 5.68, 31.09], [0.56, 6.51, 31.09], [-1.1, 7.34, 29.15], [-0.27, 4.86, 29.15], [0.56, 6.51, 29.15], [-1.93, 5.68, 27.21], [0.56, 6.51, 27.21], [-1.1, 7.34, 25.27], [-0.27, 4.86, 25.27], [0.56, 6.51, 25.27], [-1.93, 5.68, 23.33], [0.56, 6.51, 23.33], [-1.1, 7.34, 21.39], [-0.27, 4.86, 21.39], [0.56, 6.51, 21.39], [-1.93, 5.68, 19.45], [0.56, 6.51, 19.45], [-2.76, 4.03, 33.03], [-1.93, 1.54, 33.03], [-1.1, 3.2, 33.03], [-3.59, 2.37, 31.09], [-1.1, 3.2, 31.09], [-2.76, 4.03, 29.15], [-1.93, 1.54, 29.15], [-1.1, 3.2, 29.15], [-3.59, 2.37, 27.21], [-1.1, 3.2, 27.21], [-2.76, 4.03, 25.27], [-1.93, 1.54, 25.27], [-1.1, 3.2, 25.27], [-3.59, 2.37, 23.33], [-1.1, 3.2, 23.33], [-2.76, 4.03, 21.39], [-1.93, 1.54, 21.39], [-1.1, 3.2, 21.39], [-3.59, 2.37, 19.45], [-1.1, 3.2, 19.45], [2.21, 5.68, 33.03], [-3.59, 6.51, 33.03], [-2.76, 8.17, 33.03], [1.38, 4.03, 31.09], [-2.76, 8.17, 31.09], [2.21, 5.68, 29.15], [-3.59, 6.51, 29.15], [-2.76, 8.17, 29.15], [1.38, 4.03, 27.21], [-2.76, 8.17, 27.21], [2.21, 5.68, 25.27], [-3.59, 6.51, 25.27], [-2.76, 8.17, 25.27], [1.38, 4.03, 23.33], [-2.76, 8.17, 23.33], [2.21, 5.68, 21.39], [-3.59, 6.51, 21.39], [-2.76, 8.17, 21.39], [1.38, 4.03, 19.45], [-2.76, 8.17, 19.45], [0.56, 2.37, 33.03], [-5.25, 3.2, 33.03], [-4.42, 4.86, 33.03], [-0.27, 0.71, 31.09], [-4.42, 4.86, 31.09], [0.56, 2.37, 29.15], [-5.25, 3.2, 29.15], [-4.42, 4.86, 29.15], [-0.27, 0.71, 27.21], [-4.42, 4.86, 27.21], [0.56, 2.37, 25.27], [-5.25, 3.2, 25.27], [-4.42, 4.86, 25.27], [-0.27, 0.71, 23.33], [-4.42, 4.86, 23.33], [0.56, 2.37, 21.39], [-5.25, 3.2, 21.39], [-4.42, 4.86, 21.39], [-0.27, 0.71, 19.45], [-4.42, 4.86, 19.45]], "relaxed_positions_A": [[-3.33, 3.28, 7.29], [-3.31, 3.3, 10.72], [-3.34, 3.29, 13.98], [-1.67, 8.17, 17.47], [-3.33, 6.59, 7.29], [-3.31, 6.61, 10.72], [-3.34, 6.63, 13.98], [-4.99, 4.92, 17.29], [-3.33, 9.91, 7.29], [-3.31, 9.93, 10.72], [3.29, 6.63, 13.96], [1.73, 4.98, 17.38], [-0.01, 3.28, 7.29], [0.0, 3.3, 10.72], [-0.04, 3.29, 13.95], [-1.71, 1.66, 17.56], [-0.01, 6.59, 7.29], [0.0, 6.61, 10.72], [-0.02, 6.59, 13.99], [-1.58, 4.89, 17.44], [-1.24, 7.37, 33.4], [-0.41, 4.88, 33.4], [0.41, 6.54, 33.4], [-2.07, 5.71, 31.46], [0.41, 6.54, 31.46], [-1.24, 7.37, 29.52], [-0.41, 4.88, 29.52], [0.41, 6.54, 29.52], [-2.07, 5.71, 27.58], [0.41, 6.54, 27.58], [-1.24, 7.37, 25.64], [-0.41, 4.88, 25.64], [0.41, 6.54, 25.64], [-2.06, 5.73, 23.72], [0.41, 6.54, 23.66], [-1.15, 7.61, 21.66], [-0.61, 5.0, 21.71], [0.41, 6.57, 21.67], [-2.06, 5.95, 19.85], [0.58, 6.5, 19.65], [-2.9, 4.05, 33.4], [-2.07, 1.57, 33.4], [-1.24, 3.22, 33.4], [-3.73, 2.4, 31.46], [-1.24, 3.22, 31.46], [-2.9, 4.05, 29.52], [-2.07, 1.57, 29.52], [-1.24, 3.22, 29.52], [-3.73, 2.4, 27.58], [-1.24, 3.22, 27.58], [-2.9, 4.05, 25.64], [-2.07, 1.57, 25.64], [-1.24, 3.22, 25.64], [-3.74, 2.37, 23.71], [-1.24, 3.21, 23.69], [-3.0, 3.87, 21.8], [-1.84, 1.47, 21.68], [-1.24, 3.25, 21.75], [-3.81, 2.37, 19.81], [-1.43, 3.36, 19.77], [2.07, 5.71, 33.4], [-3.73, 6.54, 33.4], [-2.9, 8.2, 33.4], [1.24, 4.05, 31.46], [-2.9, 8.2, 31.46], [2.07, 5.71, 29.52], [-3.73, 6.54, 29.52], [-2.9, 8.2, 29.52], [1.24, 4.05, 27.58], [-2.9, 8.2, 27.58], [2.07, 5.71, 25.64], [-3.73, 6.54, 25.64], [-2.9, 8.2, 25.64], [1.24, 4.07, 23.73], [-2.9, 8.22, 23.68], [1.95, 5.53, 21.71], [-3.53, 6.48, 21.77], [-2.91, 8.24, 21.74], [1.12, 3.85, 19.74], [-3.15, 8.3, 19.73], [0.41, 2.4, 33.4], [-5.39, 3.22, 33.4], [-4.56, 4.88, 33.4], [-0.41, 0.74, 31.46], [-4.56, 4.88, 31.46], [0.41, 2.4, 29.52], [-5.39, 3.22, 29.52], [-4.56, 4.88, 29.52], [-0.41, 0.74, 27.58], [-4.56, 4.88, 27.58], [0.41, 2.4, 25.64], [-5.39, 3.22, 25.64], [-4.56, 4.88, 25.64], [-0.43, 0.74, 23.71], [-4.58, 4.87, 23.7], [0.53, 2.64, 21.72], [-5.62, 3.37, 21.7], [-4.54, 4.91, 21.79], [-0.26, 0.93, 19.75], [-4.37, 4.87, 19.83]], "largest_force_eV_per_A": 0.155}, "notes_on_the_results": {"warnings": ["The joined cell has rearranged, moving an atom of Po in Po by 2.5 Å, and another search could end elsewhere.", "Relaxation hadn't settled in the joined cell (0.15 eV/Å)."]}, "run_times": ["structure search with the learned potential PET-MAD and D3 (100 atoms): 177 s on 16 vCPUs (AMD EPYC).", "r²SCAN+rVV10 relaxation of a slab in our DFT code, 7 runs (20 to 100 atoms): 107 to 4,375 s each on 16 vCPUs (Intel Xeon).", "r²SCAN+rVV10 single point of a slab in our DFT code, 2 runs (100 atoms): 1,107 to 1,312 s each on 60 vCPUs (AMD EPYC, Intel Xeon).", "r²SCAN+rVV10 single point of a slab in our DFT code (20 atoms): 108 s on 16 vCPUs (Intel Xeon).", "r²SCAN+rVV10 relaxation of a slab in our DFT code, 2 runs (80 atoms): 218 to 951 s each on 16 vCPUs (Intel Xeon).", "r²SCAN+rVV10 single point of a slab in our DFT code, 2 runs (80 atoms): 248 to 601 s each on 16 vCPUs (Intel Xeon)."]}